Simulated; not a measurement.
{"what": "The least recoil energy that knocks MoN off a surface, as in sputtering and in the ion step of plasma atomic layer etching", "surface": "bare Mo(110), then modified (added N: 3 in the cell, or 3.6 per nm²)", "kick": "It's given to the group MoN, led by its Mo, with ligands that it shared with its neighbours, along the outward normal. All its atoms get the same velocity, whereas a real collision usually hits one. Of a recoil of the Mo alone, only 87% would be the motion of the group as a whole, so its threshold could be quite different.", "series": "Other records change the material, its ending, the modifier, its coverage, the kicked atoms or the angle.", "method": "Born–Oppenheimer molecular dynamics in plane-wave PAW DFT, with r²SCAN in VASP, a cutoff of 400 eV and no dipole correction. It has a shifted 2×2 mesh, Gaussian smearing of 0.2 eV, whose free energy it follows, and the PAW files Mo and N.", "search": "The kicked atoms are given one common velocity, and the rest start still, at 0 K. Velocity Verlet moves them on VASP's forces, with no thermostat and a time step that keeps each move under about 0.1 Å. As bonds stretch, the electrons are solved again from spin-polarised starts, and a lower state is taken. A trial near the threshold then goes back to about where that state became the lower. The energy that it still gains is added to the outward motion of the kicked atoms and their ligands. A trial ends once the leading atom has turned back, or has come clear, with whatever it carries, by 2.5 Å more than the covalent radii's sum and at least 4 Å, or by 0.8 Å less once it's over the whole slab and pulled by under 0.2 eV/Å. One that does neither in 1.6 ps or 700 steps, or that nears the slab's next image, counts as not leaving. One that is clear counts as leaving if it has energy to spare. That is its kinetic energy along the normal, less the binding that remains and the numerical drift of the total energy, of which a hot molecule, or one with atoms that weren't kicked, is charged only its rise's share. The binding comes from the slab and the fragment calculated apart, each neutral and as it stands. Kicks are tried until one that takes it off and one that doesn't lie within 6%. That assumes that a stronger kick never does less, which can fail where the atom runs into others or can take them with it. Where that seemed likely, a weaker kick was tried too.", "limits": "This is one site and one direction, and counts only the first flight. What leaves is taken to be neutral, and the electrons stay in their lowest state that was found. Their total spin is free to change, which a real flight may be too quick for, and would then cost more. There are no vibrations, which would spread the threshold, and no spin–orbit coupling, which would lower it for a heavy open-shell atom. It isn't the ion energy at which sputtering begins, since an ion passes on only part of its energy, and that has to be turned outwards.", "check_against_measurements": "Three thresholds in r²SCAN were checked against electron-beam damage. A threshold's largest part is the energy to free an atom, which was checked by 24 elements' cohesive energies, without zero-point or spin–orbit terms. In r²SCAN those are a mean of 0.36 eV (6%) off, and the differences between elements 0.51 eV (25%), of which 94% have the right sign. The three thresholds meet the marks that were set beforehand, but those differences miss theirs, of 20%, so a comparison between elemental solids is rough. Mo's own cohesive energy is 5.70 eV, 16.5% under the measured one (Kittel, 2005). Its bonds to other elements weren't checked.", "slab": "Mo₆₀N₃, over 84 Å². The slab was cut from the bulk crystal, with 5 atomic layers. The lowest 2 are held at the bulk's places. The modified layer is the lowest, in r²SCAN+rVV10 in our DFT code, of those that learned potentials proposed after 6,840 trial structures. A plasma leaves a layer that is less ordered, and often thicker. Its lattice is r²SCAN+rVV10's, from our DFT code. Its free atoms were relaxed in r²SCAN in VASP, to a largest force of 0.04 eV/Å.", "threshold_in_r²SCAN": {"eV": 10.6, "between_eV": [10.36, 10.93], "found": "as the middle of those two kicks, to within 2.7%", "the_Mo_leaves_just_above_it_as": "Mo", "note": "After a kick of 10.36 eV, Mo turns back, with any bonds to the slab stretched far or broken. It then still has 0.6 eV of sideways motion, and wasn't followed further, so it might bounce off, and a kick under this threshold remove it in the end."}, "the_kicked_atoms": {"about": "In r²SCAN, before the kick. Bonds are judged by distance, up to 1.25 times the covalent radii's sum, but none is counted between a compound's cations, and only one for an H on a non-metal. Bader's charges scatter by about 0.1 e between like atoms.", "kicked_mass_Da": 110.0, "depth_of_the_Mo_under_the_highest_atom_Å": 1.08, "bonds_to_the_rest_Å": {"Mo–Mo": [2.62, 2.67, 2.73, 2.75, 2.77, 2.83, 3.1, 3.11, 3.12, 3.17], "N–Mo": [1.96, 2.17]}, "bonds_within_the_group_Å": {"Mo–N": [1.96]}, "Bader_charges_e": {"the_kicked_Mo": 0.34, "the_whole_group": -0.81, "mean_of_the_atoms_that_hold_it": {"Mo": 0.14}}}, "frozen_removal_energy": {"about": "The energy to take the kicked atoms far away with every atom frozen, theirs and the slab's, as single points on the r²SCAN structure. The slab and the free atoms are each neutral, and each the lowest that a few starting spins led to. The other methods start from r²SCAN's electronic states, and only rVV10 has long-range dispersion. Nothing relaxes, so it's more than a desorption energy.", "eV": {"r²SCAN": 10.87, "r²SCAN+rVV10": 11.36, "PBEsol": 12.05, "RPBE": 9.68}, "the_methods": "agree that it costs energy", "spread_eV": 2.37, "spread_%_of_r²SCAN's": 21.8, "moments_in_r²SCAN_μB": {"free MoN": 3, "the slab that is left": 0.64}, "note": "The slab that is left has 0.1 μB in PBEsol and 0.1 μB in RPBE."}, "trials_in_r²SCAN": [{"kick_eV": 10.36, "outcome": "the Mo turned back, while still moving fast sideways", "kicked_atoms_that_the_Mo_left_behind": ["N"], "after_fs": 378, "steps_calculated": 155, "highest_rise_of_the_group's_centre_Å": 3.95, "drift_of_the_total_energy_%_of_the_kick": -0.1}, {"kick_eV": 10.93, "outcome": "Mo leaves", "kicked_atoms_that_the_Mo_left_behind": ["N"], "after_fs": 250, "steps_calculated": 94, "highest_rise_of_the_group's_centre_Å": 4.86, "kinetic_energy_along_the_normal_eV": 0.15, "binding_that_remains_eV": 0.14, "spare_eV": 0.01, "gained_by_changes_of_spin_state_eV": 0.03, "drift_of_the_total_energy_%_of_the_kick": 0.0}, {"kick_eV": 11.53, "outcome": "Mo leaves", "kicked_atoms_that_the_Mo_left_behind": ["N"], "after_fs": 239, "steps_calculated": 92, "highest_rise_of_the_group's_centre_Å": 4.94, "kinetic_energy_along_the_normal_eV": 0.18, "binding_that_remains_eV": 0.13, "spare_eV": 0.04, "gained_by_changes_of_spin_state_eV": 0.03, "drift_of_the_total_energy_%_of_the_kick": 0.2}, {"kick_eV": 15.52, "outcome": "Mo leaves", "kicked_atoms_that_the_Mo_left_behind": ["N"], "after_fs": 137, "steps_calculated": 61, "highest_rise_of_the_group's_centre_Å": 5.37, "kinetic_energy_along_the_normal_eV": 4.55, "binding_that_remains_eV": 0.11, "spare_eV": 4.44, "gained_by_changes_of_spin_state_eV": 0.01, "drift_of_the_total_energy_%_of_the_kick": 0.0}], "the_slowest_flight_that_left": {"about": "In r²SCAN, after the kick of 10.93 eV. The rise, the kinetic energy and the pull are along the normal, for the centre of mass of the kicked atoms with any ligands that hung on them, less any that have broken away. Their moment is that within the PAW spheres, which hold only part of it.", "columns": ["fs", "rise_Å", "kinetic_energy_eV", "the_cell's_potential_energy_eV", "pull_back_eV_per_Å", "moment_μB"], "rows": [[13.41, 0.57, 9.15, 1.58, 4.76, 0.0], [26.56, 1.06, 6.82, 3.12, 4.55, 0.0], [40.89, 1.52, 4.97, 3.84, 3.92, 1.9], [59.49, 2.03, 4.04, 5.55, -0.61, 3.57], [78.94, 2.53, 3.46, 6.28, 2.44, 3.51], [101.29, 3.03, 2.12, 7.6, 2.82, 3.26], [134.97, 3.53, 0.67, 8.63, 1.25, 4.2], [199.18, 4.01, 0.39, 8.51, 1.06, 4.53], [232.86, 4.76, 0.17, 9.02, 0.23, 4.55]], "hardest_pull_eV_per_Å": 4.82, "at_a_rise_of_Å": 0.74, "as_Mo_comes_clear": {"angle_from_the_normal_deg": 62, "kinetic_energy_of_its_sideways_motion_eV": 0.54, "kinetic_energy_of_the_slab_eV": 1.67, "largest_move_of_an_atom_of_the_slab_Å": 2.77}}, "tests_of_the_method": {"The frozen removal energy in r²SCAN on a shifted 4×4 mesh": {"eV": 10.88, "difference_eV": 0.0, "difference_%": 0.0}}, "structure": {"about": "In Å, with atoms counted from 0.", "cell": [[10.428, 0.0, 0.0], [-3.792, 8.044, 0.0], [0.0, 0.0, 24.0]], "symbols": ["Mo", "Mo", "Mo", "Mo", "Mo", "Mo", "Mo", "Mo", "Mo", "Mo", "Mo", "Mo", "Mo", "Mo", "Mo", "Mo", "Mo", "Mo", "Mo", "Mo", "Mo", "Mo", "Mo", "Mo", "Mo", "Mo", "Mo", "Mo", "Mo", "Mo", "Mo", "Mo", "Mo", "Mo", "Mo", "Mo", "Mo", "Mo", "Mo", "Mo", "Mo", "Mo", "Mo", "Mo", "Mo", "Mo", "Mo", "Mo", "Mo", "Mo", "Mo", "Mo", "Mo", "Mo", "Mo", "Mo", "Mo", "Mo", "Mo", "Mo", "N", "N", "N"], "positions": [[-0.474, 4.692, 2.0], [0.0, 7.373, 2.0], [1.422, 0.67, 2.0], [1.896, 3.352, 2.0], [2.37, 6.033, 2.0], [4.266, 2.011, 2.0], [4.74, 4.692, 2.0], [5.214, 7.373, 2.0], [6.636, 0.67, 2.0], [7.11, 3.352, 2.0], [-2.844, 6.033, 2.0], [-0.948, 2.011, 2.0], [0.948, 5.362, 4.223], [5.214, 0.0, 4.223], [2.844, 1.341, 4.223], [3.318, 4.022, 4.223], [3.792, 6.703, 4.223], [5.688, 2.681, 4.223], [6.162, 5.362, 4.223], [0.0, 0.0, 4.223], [8.058, 1.341, 4.223], [-1.896, 4.022, 4.223], [-1.422, 6.703, 4.223], [0.474, 2.681, 4.223], [2.377, 6.022, 6.435], [6.627, 0.671, 6.459], [4.258, 2.026, 6.434], [4.746, 4.697, 6.459], [5.206, 7.389, 6.434], [7.117, 3.34, 6.435], [-2.852, 6.034, 6.459], [1.429, 0.659, 6.435], [-0.941, 2.016, 6.459], [-0.482, 4.707, 6.434], [0.007, 7.378, 6.459], [1.888, 3.352, 6.459], [3.79, 6.706, 8.717], [8.056, 1.34, 8.669], [5.693, 2.683, 8.724], [6.166, 5.349, 8.622], [0.005, 0.002, 8.724], [-1.898, 4.025, 8.717], [-1.424, 6.703, 8.669], [2.842, 1.343, 8.717], [0.478, 2.667, 8.623], [0.953, 5.364, 8.724], [5.218, -0.014, 8.622], [3.316, 4.022, 8.669], [5.26, 7.274, 10.786], [-0.941, 2.028, 10.89], [7.083, 3.413, 10.874], [-2.865, 6.042, 10.89], [1.395, 0.732, 10.874], [-0.427, 4.593, 10.786], [0.007, 7.39, 10.89], [4.313, 1.912, 10.786], [1.875, 3.361, 10.89], [2.343, 6.095, 10.874], [6.615, 0.679, 10.89], [4.747, 4.709, 10.89], [2.19, -0.96, 11.971], [3.138, 4.403, 11.971], [4.086, 9.766, 11.971]], "held_atoms": [0, 1, 2, 3, 4, 5, 6, 7, 8, 9, 10, 11, 12, 13, 14, 15, 16, 17, 18, 19, 20, 21, 22, 23], "kicked_atoms": [49, 62], "direction_of_the_kick": [0, 0, 1], "moves_of_over_0.2_Å_by_the_end_of_the_trial_at_10.93_eV": {"Mo 41": [0.07, -0.11, 0.18], "Mo 42": [0.06, -0.12, 0.16], "Mo 49": [-1.5, 0.7, 4.86], "Mo 51": [0.11, -0.04, 0.25], "Mo 52": [-0.17, 0.14, -0.07], "Mo 53": [0.27, -0.02, 0.14], "Mo 55": [0.18, 0.08, 0.11], "Mo 56": [0.29, 0.05, 0.06], "Mo 59": [0.21, -0.02, 0.18], "N 60": [-0.17, 0.48, 0.0], "N 61": [0.18, 0.15, 0.14], "N 62": [0.68, 2.69, 0.06]}}, "run_times": ["r²SCAN relaxation in VASP (63 atoms): 882 s on 32 vCPUs (AMD EPYC).", "single point in VASP (r²SCAN), 7 runs (61 to 63 atoms): 459 to 1,737 s each on 32 vCPUs (AMD EPYC, Intel Xeon).", "single points of a free atom or molecule in VASP, in several spin states (r²SCAN), 2 runs (1 to 2 atoms): 260 to 292 s each on 16 vCPUs (AMD EPYC, Intel Xeon).", "a leg of a r²SCAN trajectory in VASP, 16 runs (63 atoms): 1,423 to 9,713 s each on 32 vCPUs (AMD EPYC, Intel Xeon).", "single points in VASP (r²SCAN, r²SCAN+rVV10, PBEsol, RPBE), 2 runs (61 to 63 atoms): 451 to 560 s each on 32 vCPUs (AMD EPYC, Intel Xeon).", "single points of a free atom or molecule in VASP, in several spin states (r²SCAN, r²SCAN+rVV10, PBEsol, RPBE) (2 atoms): 413 s on 16 vCPUs (AMD EPYC).", "r²SCAN single point in VASP, with Bader's charges by critic2 (63 atoms): 227 s on 32 vCPUs (AMD EPYC)."]}